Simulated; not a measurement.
{"formula": "Ni2Si0.5Fe0.5O4", "space_group": "Fd-3m", "property": "random alloy", "of": {"alloy": "Ni2Si1-xFexO4", "x": 0.5}, "method": {"name": "r²SCAN+U (U = 2.4 eV on Ni and 2.5 eV on Fe) on a special quasirandom cell of 112 atoms, at 0 K and without the entropy of mixing", "program": "The DFT code, and icet 4.0 for the arrangement", "known_error": "We have no test on such alloys, and in our tests on eight alloys of two metals, the mixing energy missed the measured or fitted one by 17 meV per atom on average, and by 48 in Cu–Au."}, "notes": ["In our tests two codes' mixing energies differed by up to 1.3 meV per atom, which here would be 0.04 eV in the interaction parameter.", "r²SCAN+U can choose the wrong magnetic order for an end member, or give one to a crystal that really has none.", "The distances are means over each shared site's 4 nearest atoms.", "The formation energy is relative to Ni's fitted energy, Fe's fitted energy, diamond Si and O₂'s fitted energy."], "caution": "Some of these results are doubtful; see the notes after them.", "values": {"mixing_energy_meV_per_atom": 0.3, "interaction_parameter_eV_per_shared_site": 0.008, "formation_energy_eV_per_atom": -1.684, "net_spin_moment_μB_per_atom": 0.14, "mean_sizes_of_spin_moments_in_atomic_spheres_μB": {"Ni": 1.51, "Fe": 3.72, "O": 0.1}, "density_g_per_cm3": 5.46, "volume_Å3_per_atom": 9.71, "volume_above_vegards_law_percent": 0.2, "mean_nearest_neighbour_distances_Å": {"Si–O": 1.66, "Fe–O": 1.9}}, "structure": {"origin_choice": 2, "cell": {"a": 8.163}, "sites": [["Ni", "16c", 0, 0, 0], [{"Si": 0.5, "Fe": 0.5}, "8b", 0.375, 0.375, 0.375], ["O", "32e", 0.2491, 0.2491, 0.2491]], "relaxed_in": "r²SCAN+U", "starting_structure": "one between the relaxed Ni2SiO4 and Ni2FeO4, both begun in the structure of Ni2SiO4, which is a measured one from the Crystallography Open Database"}, "ground_state": {"method": "r²SCAN+U", "program": "dft", "energy_above_hull_meV_per_atom": 8}, "notes_on_the_results": {"notes": ["The cell has no gap in r²SCAN+U, so HSE06 wasn't run.", "Among measured and predicted phases the hull is of Ni7O8 (Fm-3m), NiFe2O4 (Imma) and SiO2 (P3_221), and lies 8 meV per atom below the end members in this structure, from which the mixing energy is taken.", "The mixing energy takes the end members on the cell's own k-points, and would be 0.3 meV per atom with them on their usual meshes. In our tests on small cells of metals, the k-points left errors of up to 4 meV per atom in the mixing energy.", "The cell's spins were started in the ferrimagnetic order that was found for Ni2FeO4, with its ions' orbitals filled as in the end members. Another cell, which was started in Ni2SiO4's order, gave a mixing energy of 11.6 meV per atom, at x = 0.5. No other start was tried, so a lower state may exist, and a real alloy's spins may be disordered. The mixing energy is taken from each end member's own lowest state, which for Ni2SiO4 is antiferromagnetic.", "Of its spins, 8 of the 8 on Fe ended against the net moment, and none had turned over.", "The cell comes out as a metal with its U, which suits insulators: a U favours moments, and an order of charges or orbitals that would open a gap can be missed.", "The structure is the supercell's average, in Ni2SiO4's symmetry, and the atoms lie up to 0.18 Å from its sites. A learned potential took the relaxation's first steps, and DFT finished it."]}, "run_times": {"this_property": ["r²SCAN+U single point, 11 runs: from 3 s (14 atoms, 4×4×4 k-mesh, light settings) to 70 s (28 atoms, 216 k-points, spin-polarised) on 4 vCPUs, summing to 2.9 min.", "r²SCAN+U relaxation (14 atoms, 4×4×4 k-mesh, spin-polarised, 5 steps): 9 s on 4 vCPUs (Intel Xeon 6975P-C).", "r²SCAN+U single point with band energies (28 atoms, 216 k-points, bands at 43 k-points, spin-polarised): 48 s on 16 vCPUs (AMD EPYC).", "r²SCAN+U single point with band energies (28 atoms, 216 k-points, bands at 6 k-points, spin-polarised): 56 s on 4 vCPUs (Intel Xeon 6975P-C).", "The learned potential PET-OMat, first guess at the structure, which DFT may not use (14 atoms): 9 s on 4 vCPUs (AMD EPYC).", "r²SCAN+U single point, 18 runs (14 atoms): from 7 s (4×4×4 k-mesh, spin-polarised) to 29 s (6×6×6 k-mesh, spin-polarised, light settings) on 4 vCPUs (AMD EPYC), summing to 4.2 min.", "r²SCAN+U single point, 6 runs (spin-polarised): from 10 s (14 atoms, 864 k-points) to 22 min (112 atoms, 108 k-points) on 16 vCPUs (AMD EPYC), summing to 23 min.", "r²SCAN+U single point (112 atoms, 108 k-points, spin-polarised): 12 min on 32 vCPUs (AMD EPYC).", "r²SCAN+U search for the lowest filling of the orbitals, 3 runs (14 atoms, 16 k-points, spin-polarised, light settings): 7 to 66 s each on 4 vCPUs (AMD EPYC), summing to 85 s.", "r²SCAN+U relaxation, 2 runs (14 atoms, 7×7×7 k-mesh, spin-polarised): 8 s (4 steps) and 10 s (5 steps) on 16 vCPUs (AMD EPYC).", "r²SCAN+U relaxation (14 atoms, 5×5×5 k-mesh, spin-polarised, 6 steps): 19 s on 4 vCPUs (AMD EPYC).", "r²SCAN+U relaxation, 2 runs (112 atoms, 60 k-points, spin-polarised, 4 steps): 12 min each on 32 vCPUs (AMD EPYC).", "r²SCAN+U single point with band energies, 3 runs (14 atoms, 9×9×9 k-mesh, spin-polarised): from 10 s (bands at 20 k-points) to 13 s (bands at 68 k-points) on 16 vCPUs (AMD EPYC), summing to 33 s.", "The learned potential PET-OMat, relaxations of the shaken end members, with the choice of their supercell, 2 runs (112 atoms): 58 to 62 s each on 4 vCPUs (AMD EPYC).", "icet and the learned potential PET-OMat, search for a special quasirandom structure, and its relaxation to start DFT from, 2 runs (112 atoms): 68 to 70 s each on 4 vCPUs (AMD EPYC).", "r²SCAN+U relaxation, unconverged, 4 runs (112 atoms, 60 k-points, spin-polarised): from 18 min to 22 min (both of those: 6 steps) on 32 vCPUs (AMD EPYC), summing to 82 min.", "Together these used 70 vCPU-hours.", "Its runs, timed or not, include those on its pure end members."]}}